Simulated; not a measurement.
{"formula": "In2ZrBr2Cl4", "space_group": "C2/m", "property": "electric field gradients and quadrupole couplings", "method": {"name": "r²SCAN+rVV10", "program": "dft", "known_error": "In our tests on 74 crystals, 83 quadrupole couplings of various elements lay typically 10% from the measured ones, and within 25% four times in five, though small ones can be far off."}, "notes": ["The gradients are for atoms at rest. Vzz is the tensor's principal value of largest size. A coupling is the size of eQVzz/h, for the isotope's tabulated quadrupole moment Q (Stone, IAEA, INDC(NDS)-0833, 2021).", "Spin–orbit coupling is left out, which can move the gradients at and beside In. In our tests it moved some heavy elements' by next to nothing, and Bi's in Bi₂Se₃ by over half.", "The remaining notes are on the crystal's structure and ground state.", "The gap of a halide in r²SCAN+rVV10 is typically 25 to 35% too narrow, by our tests."], "caution": "The crystal's structure or ground state is in some doubt; see the notes after the results.", "structure": {"cell": {"a": 12.674, "b": 6.998, "c": 7.135, "beta": 124.99}, "sites": [["In", "4i", 0.2435, 0, 0.7719], ["Zr", "2a", 0, 0, 0], ["Br", "4i", 0.2508, 0, 0.3134], ["Cl", "8j", 0.0294, 0.2469, 0.7876]], "relaxed_in": "r²SCAN+rVV10", "starting_structure": "a calculated one from the Alexandria database"}, "values": {"sites": {"In": {"Vzz_1e21_V_per_m2": 1.33, "asymmetry": 0.63, "isotope": "115In", "quadrupole_coupling_size_MHz": 24.8, "highest_NQR_line_MHz": 4.0}, "Zr": {"Vzz_1e21_V_per_m2": 4.38, "asymmetry": 0.24, "isotope": "91Zr", "quadrupole_coupling_size_MHz": 18.6, "highest_NQR_line_MHz": 5.52}, "Br": {"Vzz_1e21_V_per_m2": 7.3, "asymmetry": 0.05, "isotope": "79Br", "quadrupole_coupling_size_MHz": 54.5, "highest_NQR_line_MHz": 27.3}, "Cl": {"Vzz_1e21_V_per_m2": 2.95, "asymmetry": 0.14, "Vzz_axis": "towards a neighbouring Zr", "isotope": "35Cl", "quadrupole_coupling_size_MHz": 5.82, "highest_NQR_line_MHz": 2.92}}}, "ground_state": {"method": "r²SCAN+rVV10", "program": "dft", "energy_above_hull_meV_per_atom": 4, "magnetic_order": "none"}, "notes_on_the_results": {"notes": ["Among the atoms of Cl, Vzz lies along 2 different directions.", "By Löwdin's projections, Cl's p orbital along the axis of Vzz holds 1.76 electrons, and the two across it 1.82 each on average. These counts move charge from anions to cations, so they compare only between sites with like neighbours, and to about 0.03 electron. In our tests an imbalance of under 0.2 electron followed the gradient poorly.", "The remaining notes are on the crystal's structure and ground state.", "The crystal's relaxation moved far from the starting structure."]}, "run_times": {"this_property": ["r²SCAN+rVV10 single point with electric field gradients (9 atoms, 144 k-points): 13 s on 4 vCPUs (AMD EPYC).", "r²SCAN+rVV10 single point (9 atoms, 144 k-points): 16 s on 4 vCPUs (AMD EPYC).", "Together these used 1.9 vCPU-minutes."]}}